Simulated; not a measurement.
{"material": "NaTaO₃/NaSbO₃ on NaSbO₃(001)", "family": "junctions of perovskite oxides", "design": {"substrate": "NaSbO3", "face": "001", "first": "NaTaO3", "second": "NaSbO3"}, "junction": "NaTaO₃/NaSbO₃ on NaSbO₃(001)", "structure": "perovskite", "substrate": "NaSbO₃", "face": "(001)", "method": {"program": "dft", "version": "0.2.0 for most permittivities and relaxations of superlattices", "settings": "PAW at 520 eV. Each layer is relaxed in r²SCAN as a strained bulk crystal. Its band edges are those of a dielectric-dependent hybrid, which is PBE0 with its share of exact exchange set once to the inverse of the layer's electronic permittivity in r²SCAN. r²SCAN adds the shifts from a finer k-mesh and from spin–orbit coupling. The potentials at the atoms of an r²SCAN superlattice line up the two layers, whose middles are held while the interfaces relax, and the barriers are the mean of its two interfaces'."}, "check_against_measurements": {"summary": "The barrier for holes was compared with five measured junctions (Schafranek et al., 2011; Treske et al., 2015; Baniecki et al., 2017; Kim et al., 2019; Hoffmann et al., 2026), which are too few for a verdict. Two of the five are photoemission values that their authors think 0.3 and 0.4 eV too small, and two more junctions were left out since laboratories disagree. Its mean error was 0.58 eV in a value, more than the measured values' mean size of 0.34 eV, and 0.43 eV in a change between two junctions, which beats predicting no change (0.73 eV) only through one of the five. Two barriers calculated as 1.1 eV were measured as 0.16 and 0.30 eV, and one calculated as −0.54 eV as 0.15 eV. HSE06, which hadn't been chosen beforehand, did better on the same five, with 0.37 eV in a value and 0.16 eV in a change. The barrier for electrons did worse than predicting no change, with a mean error of 1.2 eV on six junctions, whose values were derived from valence offsets and gaps, or from tunnelling fits that their authors call underestimates (Kim et al., 2017 and 2019; Cho et al., 2021). Alloys and the gaps are unchecked.", "properties": {"barrier for holes": {"bar": "missed, with too few cases, an error in a change of 0.43 eV, against a bar of 0.35 and 0.73 for predicting no change, and an error in a value of 0.58 eV, against a bar of 0.17", "least_change_taken_as_resolved": "0.75 eV"}}, "failed": {"barrier for electrons": "an error in a change of 0.83 eV, against a bar of 0.13 and 0.27 for predicting no change"}}, "warnings": "An alloy is one small ordered cell, the interfaces are undoped, and the atoms don't vibrate. Whether a layer could be grown, or would relax its strain, separate or take another structure, is untested. Each bulk layer keeps a centre of inversion, so a ferroelectric is calculated unpolarised. The superlattice's free planes can polarise. In five junctions with a titanate, barring their moves in the plane changed the r²SCAN line-up by up to 0.05 eV. Relaxed in the DFT code's r²SCAN, eleven alloys' lattice constants lay from 0.1% below to 0.8% above the interpolated ones, so an alloy's strains can be out by that much. Two B cations in equal amounts are in rock-salt order, whose gap may be far from a random alloy's. The layers share an AO plane at one interface and a BO₂ plane at the other, and the barriers are the mean of the two. Those planes leave no charge even where the cations' valences differ, so any electron gas is left out.", "definitions": "The barrier for electrons is the second layer's conduction edge less the first's, and that for holes is the first's valence edge less the second's. Of the four methods, the last is the result, and the only one that the check against measurements speaks of. The substrate only sets the lattice in the plane. Strain is positive under tension, against a lattice that in an alloy is interpolated linearly between calculated ones.", "barriers_from_the_first_layer_into_the_second_eV": {"r²SCAN": {"electrons": -1.192, "holes": 0.1}, "HSE06": {"electrons": -1.446, "holes": 0.275}, "dielectric-dependent hybrid": {"electrons": -1.352, "holes": 0.568}, "that hybrid with spin–orbit coupling": {"electrons": -1.23, "holes": 0.562}}, "calculated_alignment": "staggered (type II)", "layers": [{"material": "NaTaO₃", "is_an_ordered_model_of_an_alloy": false, "strains_along_the_cell_vectors_in_the_plane_percent": [-1.17, -1.17], "principal_strains_in_the_plane_percent": [-1.17, -1.17], "strain_along_the_growth_percent": 0.65, "mean_bonds_A": {"Ta–O": 1.976}, "mean_B_O_B_angles_degrees": {"in the plane": 153.6, "across the plane": 159.4}, "electronic_permittivity_r2scan": 4.75, "share_of_exact_exchange": 0.211, "orbitals_of_the_edges_r2scan": {"valence": {"O 2p": 0.992}, "conduction": {"O 2p": 0.016, "Ta 5d": 0.984}}, "gap_eV": {"r²SCAN": 3.207, "HSE06": 4.191, "dielectric-dependent hybrid": 4.595, "that hybrid with spin–orbit coupling": 4.484}, "structure_before_relaxing_A": {"symbols": ["O", "O", "O", "O", "O", "O", "O", "O", "O", "O", "O", "O", "Ta", "Ta", "Ta", "Ta", "Na", "Na", "Na", "Na"], "cell": [[5.426, 0.0, 0.0], [0.0, 5.426, 0.0], [0.0, 0.0, 7.819824]], "positions": [[1.22085, 1.49215, -0.195471], [3.93385, 1.22085, 0.195471], [1.49215, 4.20515, -0.195471], [4.20515, 3.93385, 0.195471], [0.271334, 0.0, 1.954956], [2.441666, 2.713, 1.954956], [1.22085, 1.49215, 4.105383], [3.93385, 1.22085, 3.714441], [1.49215, 4.20515, 4.105383], [4.20515, 3.93385, 3.714441], [-0.271334, 0.0, 5.864868], [2.984334, 2.713, 5.864868], [0.0, 0.0, 0.0], [2.713, 2.713, 0.0], [0.0, 0.0, 3.909912], [2.713, 2.713, 3.909912], [2.713, 0.0, 1.954956], [0.0, 2.713, 1.954956], [2.713, 0.0, 5.864868], [0.0, 2.713, 5.864868]]}, "structure_after_relaxing_A": {"symbols": ["O", "O", "O", "O", "O", "O", "O", "O", "O", "O", "O", "O", "Ta", "Ta", "Ta", "Ta", "Na", "Na", "Na", "Na"], "cell": [[5.426, 0.0, 0.0], [0.0, 5.426, 0.0], [0.0, 0.0, 7.815109]], "positions": [[1.093024, 1.617946, 7.560672], [3.806024, 1.095054, 0.254436], [1.619976, 4.330946, 7.560672], [4.332976, 3.808054, 0.254436], [0.345232, 0.082645, 1.953777], [2.367768, 2.795645, 1.953777], [1.093024, 1.617946, 4.161991], [3.806024, 1.095054, 3.653118], [1.619976, 4.330946, 4.161991], [4.332976, 3.808054, 3.653118], [5.080768, -0.082645, 5.861332], [3.058232, 2.630355, 5.861332], [0.0, 0.0, -0.0], [2.713, 2.713, -0.0], [0.0, 0.0, 3.907554], [2.713, 2.713, 3.907554], [2.715123, -0.137956, 1.953777], [-0.002123, 2.575044, 1.953777], [2.710877, 0.137956, 5.861332], [0.002123, 2.850956, 5.861332]]}}, {"material": "NaSbO₃", "is_an_ordered_model_of_an_alloy": false, "strains_along_the_cell_vectors_in_the_plane_percent": [0.0, 0.0], "principal_strains_in_the_plane_percent": [0.0, 0.0], "strain_along_the_growth_percent": 0.1, "mean_bonds_A": {"Sb–O": 1.981}, "mean_B_O_B_angles_degrees": {"in the plane": 151.1, "across the plane": 151.4}, "electronic_permittivity_r2scan": 3.89, "share_of_exact_exchange": 0.257, "orbitals_of_the_edges_r2scan": {"valence": {"O 2p": 0.999}, "conduction": {"O 2s": 0.185, "O 2p": 0.42, "Sb 5s": 0.33, "Na 3s": 0.063}}, "gap_eV": {"r²SCAN": 2.115, "HSE06": 3.02, "dielectric-dependent hybrid": 3.811, "that hybrid with spin–orbit coupling": 3.815}, "structure_before_relaxing_A": {"symbols": ["O", "O", "O", "O", "O", "O", "O", "O", "O", "O", "O", "O", "Sb", "Sb", "Sb", "Sb", "Na", "Na", "Na", "Na"], "cell": [[5.426, 0.0, 0.0], [0.0, 5.426, 0.0], [0.0, 0.0, 7.673]], "positions": [[1.22085, 1.49215, -0.191838], [3.93385, 1.22085, 0.191838], [1.49215, 4.20515, -0.191838], [4.20515, 3.93385, 0.191838], [0.271282, 0.0, 1.91825], [2.441718, 2.713, 1.91825], [1.22085, 1.49215, 4.028338], [3.93385, 1.22085, 3.644662], [1.49215, 4.20515, 4.028338], [4.20515, 3.93385, 3.644662], [-0.271282, 0.0, 5.75475], [2.984282, 2.713, 5.75475], [0.0, 0.0, 0.0], [2.713, 2.713, 0.0], [0.0, 0.0, 3.8365], [2.713, 2.713, 3.8365], [2.713, 0.0, 1.91825], [0.0, 2.713, 1.91825], [2.713, 0.0, 5.75475], [0.0, 2.713, 5.75475]]}, "structure_after_relaxing_A": {"symbols": ["O", "O", "O", "O", "O", "O", "O", "O", "O", "O", "O", "O", "Sb", "Sb", "Sb", "Sb", "Na", "Na", "Na", "Na"], "cell": [[5.426, 0.0, 0.0], [0.0, 5.426, 0.0], [0.0, 0.0, 7.681009]], "positions": [[1.101433, 1.60274, 7.337622], [3.814433, 1.11026, 0.343386], [1.611567, 4.31574, 7.337622], [4.324567, 3.82326, 0.343386], [0.472656, 0.124583, 1.920252], [2.240344, 2.837583, 1.920252], [1.101433, 1.60274, 4.183891], [3.814433, 1.11026, 3.497118], [1.611567, 4.31574, 4.183891], [4.324567, 3.82326, 3.497118], [4.953344, -0.124583, 5.760757], [3.185656, 2.588417, 5.760757], [-0.0, -0.0, 0.0], [2.713, 2.713, 0.0], [0.0, -0.0, 3.840504], [2.713, 2.713, 3.840504], [2.750811, -0.203091, 1.920252], [-0.037811, 2.509909, 1.920252], [2.675189, 0.203091, 5.760757], [0.037811, 2.916091, 5.760757]]}}], "superlattice": {"thicknesses_A": {"NaSbO₃": 21.1, "NaTaO₃": 25.4}, "atoms_held": [1, 3, 6, 8, 11, 14, 17, 20, 23, 26, 29, 31, 34, 36, 39, 42, 45, 48, 51, 53, 56, 59, 63, 66, 70, 73, 76, 79, 82, 85, 89, 92, 95, 98, 102, 105, 108, 111, 115, 118], "structure_before_relaxing_A": {"symbols": ["O", "O", "O", "O", "O", "O", "O", "O", "O", "O", "O", "O", "O", "O", "O", "O", "O", "O", "O", "O", "O", "O", "O", "O", "O", "O", "O", "O", "O", "O", "O", "O", "O", "Sb", "Sb", "Sb", "Sb", "Sb", "Sb", "Sb", "Sb", "Sb", "Sb", "Sb", "Na", "Na", "Na", "Na", "Na", "Na", "Na", "Na", "Na", "Na", "Na", "O", "O", "O", "O", "O", "O", "O", "O", "O", "O", "O", "O", "O", "O", "O", "O", "O", "O", "O", "O", "O", "O", "O", "O", "O", "O", "O", "O", "O", "O", "O", "O", "O", "O", "O", "O", "O", "O", "O", "Ta", "Ta", "Ta", "Ta", "Ta", "Ta", "Ta", "Ta", "Ta", "Ta", "Ta", "Ta", "Ta", "Na", "Na", "Na", "Na", "Na", "Na", "Na", "Na", "Na", "Na", "Na", "Na", "Na"], "cell": [[5.426, 0.0, 0.0], [0.0, 5.426, 0.0], [0.0, 0.0, 46.521879]], "positions": [[1.101433, 1.60274, 46.178492], [1.101433, 1.60274, 7.337622], [1.101433, 1.60274, 15.018631], [3.814433, 1.11026, 8.024395], [3.814433, 1.11026, 15.705404], [1.611567, 4.31574, 46.178492], [1.611567, 4.31574, 7.337622], [1.611567, 4.31574, 15.018631], [4.324567, 3.82326, 8.024395], [4.324567, 3.82326, 15.705404], [0.472656, 0.124583, 1.920252], [0.472656, 0.124583, 9.601261], [0.472656, 0.124583, 17.28227], [2.240344, 2.837583, 1.920252], [2.240344, 2.837583, 9.601261], [2.240344, 2.837583, 17.28227], [1.101433, 1.60274, 4.183891], [1.101433, 1.60274, 11.8649], [1.101433, 1.60274, 19.545909], [3.814433, 1.11026, 3.497118], [3.814433, 1.11026, 11.178127], [3.814433, 1.11026, 18.859136], [1.611567, 4.31574, 4.183891], [1.611567, 4.31574, 11.8649], [1.611567, 4.31574, 19.545909], [4.324567, 3.82326, 3.497118], [4.324567, 3.82326, 11.178127], [4.324567, 3.82326, 18.859136], [4.953344, 5.301417, 5.760757], [4.953344, 5.301417, 13.441766], [3.185656, 2.588417, 5.760757], [3.185656, 2.588417, 13.441766], [3.185656, 2.588417, 21.122775], [-0.0, -0.0, 0.0], [-0.0, -0.0, 7.681009], [-0.0, -0.0, 15.362018], [2.713, 2.713, 7.681009], [2.713, 2.713, 15.362018], [-0.0, -0.0, 3.840504], [-0.0, -0.0, 11.521513], [-0.0, -0.0, 19.202522], [2.713, 2.713, 3.840504], [2.713, 2.713, 11.521513], [2.713, 2.713, 19.202522], [2.750811, 5.222909, 1.920252], [2.750811, 5.222909, 9.601261], [2.750811, 5.222909, 17.28227], [5.388189, 2.509909, 1.920252], [5.388189, 2.509909, 9.601261], [5.388189, 2.509909, 17.28227], [2.675189, 0.203091, 5.760757], [2.675189, 0.203091, 13.441766], [0.037811, 2.916091, 5.760757], [0.037811, 2.916091, 13.441766], [0.037811, 2.916091, 21.122775], [1.093024, 1.617946, 22.822115], [1.093024, 1.617946, 30.637224], [1.093024, 1.617946, 38.452333], [3.806024, 1.095054, 23.330988], [3.806024, 1.095054, 31.146097], [3.806024, 1.095054, 38.961206], [3.806024, 1.095054, 0.254436], [1.619976, 4.330946, 22.822115], [1.619976, 4.330946, 30.637224], [1.619976, 4.330946, 38.452333], [4.332976, 3.808054, 23.330988], [4.332976, 3.808054, 31.146097], [4.332976, 3.808054, 38.961206], [4.332976, 3.808054, 0.254436], [0.345232, 0.082645, 25.030329], [0.345232, 0.082645, 32.845438], [0.345232, 0.082645, 40.660547], [2.367768, 2.795645, 25.030329], [2.367768, 2.795645, 32.845438], [2.367768, 2.795645, 40.660547], [1.093024, 1.617946, 27.238543], [1.093024, 1.617946, 35.053652], [1.093024, 1.617946, 42.868761], [3.806024, 1.095054, 26.72967], [3.806024, 1.095054, 34.544779], [3.806024, 1.095054, 42.359888], [1.619976, 4.330946, 27.238543], [1.619976, 4.330946, 35.053652], [1.619976, 4.330946, 42.868761], [4.332976, 3.808054, 26.72967], [4.332976, 3.808054, 34.544779], [4.332976, 3.808054, 42.359888], [5.080768, 5.343355, 21.122775], [5.080768, 5.343355, 28.937884], [5.080768, 5.343355, 36.752993], [5.080768, 5.343355, 44.568102], [3.058232, 2.630355, 28.937884], [3.058232, 2.630355, 36.752993], [3.058232, 2.630355, 44.568102], [0.0, -0.0, 23.076552], [0.0, -0.0, 30.891661], [0.0, -0.0, 38.70677], [2.713, 2.713, 23.076552], [2.713, 2.713, 30.891661], [2.713, 2.713, 38.70677], [2.713, 2.713, 0.0], [0.0, -0.0, 26.984106], [0.0, -0.0, 34.799215], [0.0, -0.0, 42.614324], [2.713, 2.713, 26.984106], [2.713, 2.713, 34.799215], [2.713, 2.713, 42.614324], [2.715123, 5.288044, 25.030329], [2.715123, 5.288044, 32.845438], [2.715123, 5.288044, 40.660547], [5.423877, 2.575044, 25.030329], [5.423877, 2.575044, 32.845438], [5.423877, 2.575044, 40.660547], [2.710877, 0.137956, 21.122775], [2.710877, 0.137956, 28.937884], [2.710877, 0.137956, 36.752993], [2.710877, 0.137956, 44.568102], [0.002123, 2.850956, 28.937884], [0.002123, 2.850956, 36.752993], [0.002123, 2.850956, 44.568102]]}, "structure_after_relaxing_A": {"symbols": ["O", "O", "O", "O", "O", "O", "O", "O", "O", "O", "O", "O", "O", "O", "O", "O", "O", "O", "O", "O", "O", "O", "O", "O", "O", "O", "O", "O", "O", "O", "O", "O", "O", "Sb", "Sb", "Sb", "Sb", "Sb", "Sb", "Sb", "Sb", "Sb", "Sb", "Sb", "Na", "Na", "Na", "Na", "Na", "Na", "Na", "Na", "Na", "Na", "Na", "O", "O", "O", "O", "O", "O", "O", "O", "O", "O", "O", "O", "O", "O", "O", "O", "O", "O", "O", "O", "O", "O", "O", "O", "O", "O", "O", "O", "O", "O", "O", "O", "O", "O", "O", "O", "O", "O", "O", "Ta", "Ta", "Ta", "Ta", "Ta", "Ta", "Ta", "Ta", "Ta", "Ta", "Ta", "Ta", "Ta", "Na", "Na", "Na", "Na", "Na", "Na", "Na", "Na", "Na", "Na", "Na", "Na", "Na"], "cell": [[5.426, 0.0, 0.0], [0.0, 5.426, 0.0], [0.0, 0.0, 46.521879]], "positions": [[1.114128, 1.580472, 46.207569], [1.101433, 1.60274, 7.337622], [1.10141, 1.601996, 15.018654], [3.814433, 1.11026, 8.024395], [3.81338, 1.108329, 15.706395], [1.590454, 4.298331, 46.207893], [1.611567, 4.31574, 7.337622], [1.611832, 4.315203, 15.018935], [4.324567, 3.82326, 8.024395], [4.325388, 3.821468, 15.706539], [0.454574, 0.112992, 1.911927], [0.472656, 0.124583, 9.601261], [0.469391, 0.123007, 17.282581], [2.310582, 2.798974, 1.919891], [2.240344, 2.837583, 9.601261], [2.24294, 2.836282, 17.282419], [1.096517, 1.607738, 4.177198], [1.101433, 1.60274, 11.8649], [1.094549, 1.606853, 19.545563], [3.812213, 1.108181, 3.499414], [3.814433, 1.11026, 11.178127], [3.807377, 1.09873, 18.876571], [1.612842, 4.322155, 4.173993], [1.611567, 4.31574, 11.8649], [1.617398, 4.320189, 19.545163], [4.325453, 3.823735, 3.490723], [4.324567, 3.82326, 11.178127], [4.330865, 3.811395, 18.876893], [4.954564, 5.300344, 5.760154], [4.953344, 5.301417, 13.441766], [3.185246, 2.590289, 5.761301], [3.185656, 2.588417, 13.441766], [3.104345, 2.624768, 21.133878], [0.000139, -0.009071, -0.0194], [0.0, 0.0, 7.681009], [-0.000214, -0.000776, 15.362342], [2.713, 2.713, 7.681009], [2.713343, 2.712298, 15.362227], [-0.001451, 0.002944, 3.837563], [0.0, 0.0, 11.521513], [0.000256, -0.00519, 19.202976], [2.712404, 2.715669, 3.844295], [2.713, 2.713, 11.521513], [2.710669, 2.70786, 19.203048], [2.748522, 5.245669, 1.903013], [2.750811, 5.222909, 9.601261], [2.748555, 5.222382, 17.287661], [5.405144, 2.531558, 1.900658], [5.388189, 2.509909, 9.601261], [5.38914, 2.509496, 17.287396], [2.675709, 0.202002, 5.758127], [2.675189, 0.203091, 13.441766], [0.037514, 2.916623, 5.760083], [0.037811, 2.916091, 13.441766], [0.019487, 2.881564, 21.155141], [1.102357, 1.615813, 22.83123], [1.093024, 1.617946, 30.637224], [1.092896, 1.616333, 38.450727], [3.811033, 1.107613, 23.350984], [3.806024, 1.095054, 31.146097], [3.806653, 1.095215, 38.962005], [3.835177, 1.113974, 0.257768], [1.611847, 4.329803, 22.831619], [1.619976, 4.330946, 30.637224], [1.61908, 4.330548, 38.451518], [4.329303, 3.819331, 23.350535], [4.332976, 3.808054, 31.146097], [4.331913, 3.808309, 38.962407], [4.308464, 3.829643, 0.26031], [0.348167, 0.088327, 25.030799], [0.345232, 0.082645, 32.845438], [0.345715, 0.083282, 40.664033], [2.364379, 2.801779, 25.030348], [2.367768, 2.795645, 32.845438], [2.362223, 2.794412, 40.656612], [1.093096, 1.620704, 27.240088], [1.093024, 1.617946, 35.053652], [1.099644, 1.609789, 42.868869], [3.806324, 1.099122, 26.728754], [3.806024, 1.095054, 34.544779], [3.808892, 1.096317, 42.349483], [1.619271, 4.333655, 27.2401], [1.619976, 4.330946, 35.053652], [1.616327, 4.324829, 42.863379], [4.331727, 3.812153, 26.729081], [4.332976, 3.808054, 34.544779], [4.331403, 3.807935, 42.346908], [5.033694, 5.338096, 21.134486], [5.080052, 5.344819, 28.937559], [5.080768, 5.343355, 36.752993], [5.043628, 5.330665, 44.562413], [3.058827, 2.631917, 28.9375], [3.058232, 2.630355, 36.752993], [3.069755, 2.630718, 44.559064], [-0.005211, 0.007861, 23.081577], [0.0, 0.0, 30.891661], [-0.000229, -0.000758, 38.707797], [2.7138, 2.721922, 23.081137], [2.713, 2.713, 30.891661], [2.712167, 2.712361, 38.706329], [2.709822, 2.70427, -0.018983], [-0.000295, 0.002968, 26.984118], [0.0, 0.0, 34.799215], [-0.002048, -0.002277, 42.61555], [2.712501, 2.715996, 26.984359], [2.713, 2.713, 34.799215], [2.714946, 2.711636, 42.608529], [2.713224, 5.291027, 25.031676], [2.715123, 5.288044, 32.845438], [2.714099, 5.285871, 40.658899], [5.423551, 2.57739, 25.032288], [5.423877, 2.575044, 32.845438], [5.423168, 2.570702, 40.657812], [2.690845, 0.170344, 21.154748], [2.710797, 0.139619, 28.937842], [2.710877, 0.137956, 36.752993], [2.695916, 0.143816, 44.552824], [0.0019, 2.853041, 28.937664], [0.002123, 2.850956, 36.752993], [0.007811, 2.853989, 44.554828]]}}, "run_times": ["r²SCAN relaxation of a strained layer in the DFT code, 4 runs (20 atoms): 21 to 33 s each on 16 vCPUs (AMD EPYC, Intel Xeon).", "r²SCAN bands and permittivity of a strained layer in the DFT code, 2 runs (20 atoms): 72 to 86 s each on 16 vCPUs (AMD EPYC, Intel Xeon).", "r²SCAN, HSE06, dielectric-dependent hybrid and spin–orbit levels of a strained layer in the DFT code, 2 runs (20 atoms): 76 to 182 s each on 16 vCPUs (AMD EPYC, Intel Xeon).", "r²SCAN relaxation of the superlattice (120 atoms): 112 s on 16 vCPUs (AMD EPYC)."]}